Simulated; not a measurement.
{"formula": "Na2LaBiSe4", "space_group": "P2/m", "property": "band gap", "method": {"name": "HSE06, without phonons or spin–orbit coupling, but for the values that name the coupling", "program": "dft", "known_error": "In our tests on 56 compounds of Tl, Pb or Bi, HSE06 without spin–orbit coupling missed the measured gap by 0.5 eV on average, and was usually too wide."}, "notes": ["The change that spin–orbit coupling makes to the gap is from HSE06 made self-consistent with it.", "In our tests on 16 gaps under 4 eV, HSE06 with the coupling was 0.2 eV narrower than measured on average, and it can be 1 eV narrower in an ionic crystal.", "Coordinates of k are in the reciprocal axes of the conventional cell."], "structure": {"cell": {"a": 7.382, "b": 4.268, "c": 7.337, "beta": 109.63}, "sites": [["Na", "1a", 0, 0, 0], ["Na", "1e", 0.5, 0.5, 0], ["La", "1f", 0, 0.5, 0.5], ["Bi", "1g", 0.5, 0, 0.5], ["Se", "2m", 0.2526, 0, 0.743], ["Se", "2n", 0.2573, 0.5, 0.2573]], "relaxed_in": "r²SCAN+rVV10", "starting_structure": "a calculated one from the Alexandria database"}, "values": {"band_gap_eV": 2.13, "gap_type": "indirect", "valence_top_at": "zone-boundary point k = (0, 0.5, 0)", "conduction_bottom_at": "zone-boundary point k = (0, 0, 0.5)", "least_direct_gap_eV": 2.47, "least_direct_gap_at": "zone-boundary point k = (0.5, 0, 0)", "band_gap_with_spin_orbit_eV": 1.71, "least_direct_gap_with_spin_orbit_eV": 2.0}, "ground_state": {"method": "r²SCAN+rVV10", "program": "dft", "energy_above_hull_meV_per_atom": 4, "band_gap_eV": 1.87, "band_gap_with_spin_orbit_eV": 1.48, "magnetic_order": "none"}, "run_times": {"this_property": ["HSE06 single point with band energies (8 atoms, 48 k-points, bands at 7 k-points): 14 s on 16 vCPUs (AMD EPYC).", "HSE06 single point (8 atoms, 16 k-points): 7 s on 16 vCPUs (AMD EPYC).", "HSE06+SOC single point (8 atoms, 16 k-points): 45 s on 16 vCPUs (AMD EPYC).", "Together these used 18 vCPU-minutes."]}}